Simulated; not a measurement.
{"formula": "Mg2WIr5B2", "space_group": "P4/mbm", "property": "optical response and colour of a metal", "method": {"name": "r²SCAN", "program": "dft", "known_error": "In our tests on 21 metals, its reflectance near 633 nm missed the measured one by 4 percentage points in the median, but by 19 to 28 in copper, TiN and AuAl₂, and in an earlier test by 38 in VN."}, "notes": ["The spectrum is that of independent particles, without local fields or spin–orbit coupling. The free electrons' damping isn't calculated, but taken as 0.1 eV. The transitions between bands are smeared by 0.1 eV, and their lifetimes, which would smooth peaks and dips, are left out.", "A reflectance is a flat surface's at normal incidence, and the colour is that of its mirror reflection in daylight. They and ε are means over polarisations. The film is free-standing and has that mean ε, and the sunlight is AM1.5G. The sphere is far smaller than the wavelength, and a value for a range is a mean over photon energy.", "The lowest plasmon is taken as the first energy at which ε₁ rises through zero with an ε₂ under 2, or under 5 if that zero is sharp. The strongest peak of energy loss can lie far higher. Over 8 eV ε₁ often grazes zero, so the plasmon can be many eV wide, and another zero could have counted. Its energy hasn't been tested against measurement."], "values": {"unscreened_plasma_energy_of_free_electrons_eV": 3.59, "least_unscreened_plasma_energy_over_polarisations_eV": 2.85, "polarisation_of_plasmon_and_onset": "along c", "lowest_plasmon_eV": 17.59, "interband_onset_eV": null, "reflectance_percent": {"450 nm": 48, "550 nm": 46, "633 nm": 49, "650 nm": 49}, "permittivity_at_633_nm": {"ε1": 7.0, "ε2": 19}, "interband_ε2": {"0.5 eV": 14, "0.75 eV": 24, "1 eV": 25, "1.25 eV": 34, "1.5 eV": 27, "2 eV": 19, "3 eV": 18, "5 eV": 12}, "colour_CIELAB": {"L*": 74, "a*": 2, "b*": -1, "C*": 2}, "sunlight_absorbed_by_an_opaque_piece_percent": 48, "daylight_through_a_10_nm_film_percent": 25, "width_of_hyperbolic_range_eV": 0.0, "absorption_of_a_small_sphere_in_water_um2_per_um3": {"400 to 700 nm": 11, "700 to 1350 nm": 4.2}, "mean_interband_ε2_from_800_to_2500_nm": 26}, "structure": {"cell": {"a": 9.613, "c": 2.899}, "sites": [["Mg", "4g", 0.1778, 0.6778, 0], ["W", "2a", 0, 0, 0], ["Ir", "2c", 0, 0.5, 0.5], ["Ir", "8j", 0.0715, 0.2209, 0.5], ["B", "4g", 0.379, 0.879, 0]], "relaxed_in": "r²SCAN", "starting_structure": "a calculated one from the Alexandria database"}, "ground_state": {"method": "r²SCAN", "program": "dft", "energy_above_hull_meV_per_atom": 26, "magnetic_order": "none"}, "notes_on_the_results": {"notes": ["The free electrons' plasma energy is 3.59 eV (2.8 across c and 4.7 along c). The plasmon is given for light polarised along c, where the crystal conducts best. That polarisation's ε₁ first rises through zero at 0.74 eV, but with an ε₂ of 11 that is too damped to count as a plasmon. The lowest zero that is sharp, or has little loss, is the plasmon at 17.59 eV.", "Up to 8 eV, the mean ε₂ of the transitions between bands has a local peak of 35 at 1.2 eV. For light polarised along c, the ε₂ of the transitions between bands is already over 1 at 0.3 eV, the lowest energy that is looked at, so no onset is given. A clear window, in which it stays under 1 just above the plasmon, is looked for only where the plasmon lies under 5 eV.", "At 633 nm, depending on the polarisation, it reflects 47% across c and 53% along c, a contrast of 7 points by the unrounded values.", "The absorption of a small sphere of it in water has no strong, clear peak between 0.5 and 5 eV, but rises to 46 μm² per μm³ by 5 eV. The sphere's plasmon needs ε₁ near −3.5 and a small ε₂.", "From 0.39 eV to 0.74 eV, ε₁ is negative for one polarisation and positive for another, and that is the widest of several such stretches. But to count as hyperbolic it has to be larger in size than ε₂ in both, and no such range is 0.05 eV wide. Within that stretch it comes nearest at 0.51 eV, where ε is 25 + 27i across c and −49 + 19i along c."]}, "run_times": {"this_property": ["r²SCAN single point with independent-particle optics (20 atoms, 256 k-points, 272 bands, k·p interpolation between the k-points): 10 min on 4 vCPUs (Intel Xeon)."]}}